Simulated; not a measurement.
{"formula": "Rb2AgInCl6", "space_group": "R-3", "property": "electric field gradients and quadrupole couplings", "method": {"name": "r²SCAN+rVV10", "program": "dft", "known_error": "In our tests on 74 crystals, 83 quadrupole couplings of various elements lay typically 10% from the measured ones, and within 25% four times in five, though small ones can be far off."}, "notes": ["The gradients are for atoms at rest. Vzz is the tensor's principal value of largest size. A coupling is the size of eQVzz/h, for the isotope's tabulated quadrupole moment Q (Stone, IAEA, INDC(NDS)-0833, 2021).", "Spin–orbit coupling is left out, which can move the gradients at and beside In. In our tests it moved some heavy elements' by next to nothing, and Bi's in Bi₂Se₃ by over half.", "The remaining notes are on the crystal's structure and ground state.", "r²SCAN+rVV10 puts Cu's and Ag's filled d levels too high, so such a compound's gap is typically 1 to 2 eV too narrow, and can close."], "values": {"sites": {"Rb": {"Vzz_1e21_V_per_m2": 1.02, "asymmetry": 0.0, "isotope": "87Rb", "quadrupole_coupling_size_MHz": 3.3, "highest_NQR_line_MHz": 1.65}, "Ag": {"Vzz_1e21_V_per_m2": 0.75, "asymmetry": 0.0}, "In": {"Vzz_1e21_V_per_m2": 0.55, "asymmetry": 0.0, "isotope": "115In", "quadrupole_coupling_size_MHz": 10.2, "highest_NQR_line_MHz": 1.7}, "Cl": {"Vzz_1e21_V_per_m2": 13.4, "asymmetry": 0.01, "Vzz_axis": "along its bonds to Ag and In", "isotope": "35Cl", "quadrupole_coupling_size_MHz": 26.4, "highest_NQR_line_MHz": 13.2}}}, "structure": {"cell": {"a": 7.354, "c": 17.498}, "sites": [["Rb", "6c", 0, 0, 0.2488], ["Ag", "3a", 0, 0, 0], ["In", "3b", 0, 0, 0.5], ["Cl", "18f", 0.0127, 0.4589, 0.2489]], "relaxed_in": "r²SCAN+rVV10", "starting_structure": "a calculated one from the Open Quantum Materials Database"}, "ground_state": {"method": "r²SCAN+rVV10", "program": "dft", "energy_above_hull_meV_per_atom": 0, "magnetic_order": "none"}, "notes_on_the_results": {"notes": ["Among the atoms of Cl, Vzz lies along 3 different directions.", "By Löwdin's projections, Cl's p orbital along the axis of Vzz holds 1.70 electrons, and the two across it 1.94 each on average. These counts move charge from anions to cations, so they compare only between sites with like neighbours, and to about 0.03 electron. In our tests such counts followed large changes of a gradient, but not always those of about 10%."]}, "run_times": {"this_property": ["r²SCAN+rVV10 single point with electric field gradients (10 atoms, 5×5×5 k-mesh): 20 s on 4 vCPUs (Intel Xeon).", "r²SCAN+rVV10 single point (10 atoms, 5×5×5 k-mesh): 27 s on 4 vCPUs (Intel Xeon).", "Together these used 3.1 vCPU-minutes."]}}